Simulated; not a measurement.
{"formula": "NaCe4S5", "space_group": "I4/m", "property": "electric field gradients and quadrupole couplings", "method": {"name": "r²SCAN", "program": "dft", "known_error": "In our tests on 74 crystals, none a known magnet or with a U, 83 quadrupole couplings lay typically 10% from the measured ones, but small ones can be far off, and in four salts with nearly degenerate d orbitals Fe's Mössbauer splittings were mostly 1.6 to 3 times too large."}, "notes": ["The gradients are for atoms at rest. Vzz is the tensor's principal value of largest size. A coupling is the size of eQVzz/h, for the isotope's tabulated quadrupole moment Q (Stone, IAEA, INDC(NDS)-0833, 2021). A site's number counts its element's sites in the structure's order.", "Spin–orbit coupling is left out, which can move the gradients at and beside Ce. In our tests it moved some heavy elements' by next to nothing, and Bi's in Bi₂Se₃ by over half.", "The remaining notes are on the crystal's structure and ground state.", "r²SCAN leaves the 4f electron of trivalent Ce at the Fermi level, which can make an insulator a metal. A partly filled 4f shell has several states in r²SCAN, and a calculation can end in one that is up to 0.1 eV per atom above the lowest.", "r²SCAN can give a metal moments that are too large, or that the real one lacks, and can choose the wrong order."], "caution": "Some of these results are doubtful; see the notes after them.", "structure": {"cell": {"a": 9.178, "c": 5.791}, "sites": [["Na", "2a", 0, 0, 0], ["Ce", "8h", 0.2013, 0.3984, 0], ["S", "2b", 0, 0, 0.5], ["S", "8h", 0.0989, 0.7004, 0]], "relaxed_in": "r²SCAN", "starting_structure": "a calculated one from the Alexandria database"}, "values": {"sites": {"Na": {"Vzz_1e21_V_per_m2": -0.21, "asymmetry": 0.0, "Vzz_axis": "along c (towards a neighbouring S)", "isotope": "23Na", "quadrupole_coupling_size_MHz": 0.534, "highest_NQR_line_MHz": 0.267}, "Ce": {"Vzz_1e21_V_per_m2": null}, "S1": {"Vzz_1e21_V_per_m2": null}, "S2": {"Vzz_1e21_V_per_m2": null}}}, "ground_state": {"method": "r²SCAN", "program": "dft", "energy_above_hull_meV_per_atom": 13, "magnetic_order": "ferrimagnetic", "kind_of_order_is_decided_in_this_method": false}, "notes_on_the_results": {"notes": ["In 10²¹ V/m², Vzz comes out as +0.82 (asymmetry 0.82) at Ce. That isn't given as a value, since the f shell may be partly filled, and this calculation can't be relied on for which of its orbitals are filled.", "In 10²¹ V/m², Vzz comes out as −0.04 (asymmetry 0.17) at S1 and +0.31 (asymmetry 0.47) at S2. That isn't given as a value, since it changes much with the k-points.", "The gradients are those of the magnetic state, whose order, uneven filling of the orbitals or slight distortion can give a site a gradient or an asymmetry that the structure's symmetry forbids. Where it makes a site's atoms differ, the largest is given. Vzz runs from +0.66 to +0.82 at Ce, from −0.04 to +0.02 at S1 and from +0.29 to +0.31 at S2. An NQR line leaves out the hyperfine field of that order, which would split it.", "Where the asymmetry is near 1, Vzz's sign and axis say little.", "The remaining notes are on the crystal's structure and ground state.", "The magnetic order is undecided, since the lowest states are too close to rank with confidence."]}, "run_times": {"this_property": ["r²SCAN single point with electric field gradients, 2 runs (20 atoms, spin-polarised): 16 min (180 k-points) and 17 min (384 k-points) on 16 vCPUs (Intel Xeon)."]}}